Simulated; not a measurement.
{"formula": "C2H3ClCu2N4S", "space_group": "C2/c", "property": "band gap", "method": {"name": "HSE06, without phonons or spin–orbit coupling, but for the values that name the coupling", "program": "dft", "known_error": "In our tests on 80 compounds of Cu or Ag, HSE06 missed the measured gap by 0.35 eV on average, and was usually too narrow."}, "notes": ["HSE06's band edges were sought on its k-mesh, at points where the ground state's bands lie at or near their edges, and where its own levels pointed to a narrower gap. So a place that symmetry doesn't fix is usually taken from those bands, and is only rough.", "Coordinates of k are in the reciprocal axes of the conventional cell."], "values": {"band_gap_eV": 3.82, "gap_type": "indirect", "valence_top_at": "Γ", "conduction_bottom_at": "near k = (0, 0.42, 0)", "least_direct_gap_eV": 3.88, "least_direct_gap_at": "Γ", "band_gap_with_spin_orbit_eV": 3.8}, "structure": {"cell": {"a": 11.388, "b": 6.917, "c": 17.15, "beta": 102.66}, "sites": [["Cu", "8f", 0.1365, 0.118, 0.0025], ["Cu", "8f", 0.1363, 0.2768, 0.8099], ["C", "8f", 0.0986, 0.3307, 0.4004], ["C", "8f", 0.1901, 0.1318, 0.6505], ["N", "8f", 0.009, 0.2028, 0.6521], ["N", "8f", 0.0116, 0.1477, 0.5793], ["N", "8f", 0.12, 0.1952, 0.6982], ["N", "8f", 0.1251, 0.0963, 0.5767], ["H", "8f", 0.0011, 0.3455, 0.3816], ["H", "8f", 0.1232, 0.1807, 0.4149], ["H", "8f", 0.1324, 0.4252, 0.4511], ["S", "8f", 0.156, 0.4021, 0.3143], ["Cl", "8f", 0.2212, 0.3709, 0.087]], "relaxed_in": "r²SCAN+rVV10", "starting_structure": "a measured one from the Crystallography Open Database"}, "ground_state": {"method": "r²SCAN+rVV10", "program": "dft", "energy_above_hull_meV_per_atom": 311, "band_gap_eV": 2.47, "magnetic_order": "none"}, "notes_on_the_results": {"notes": ["The gap with spin–orbit coupling is HSE06's, less the 0.02 eV that the coupling takes from the gap in r²SCAN on this structure."]}, "run_times": {"this_property": ["HSE06 single point with band energies (52 atoms, 15 k-points, bands at 7 k-points): 38 s on 32 vCPUs (AMD EPYC).", "r²SCAN single point, 2 runs (52 atoms): 9 s (15 k-points) and 19 s (72 k-points) on 16 vCPUs (AMD EPYC).", "r²SCAN single point with band energies, 2 runs (52 atoms, 15 k-points): 12 s (bands at 26 k-points) and 24 s (bands at 51 k-points) on 16 vCPUs (AMD EPYC).", "r²SCAN+SOC single point with band energies (52 atoms, 15 k-points, with a search for the band edges over many further k-points): 39 s on 16 vCPUs (AMD EPYC).", "Together these used 48 vCPU-minutes.", "Of these, the runs added for a study of the band edges with spin–orbit coupling (methods run: r²SCAN, r²SCAN+SOC) used 27 vCPU-minutes.", "A calculation may also rest on runs that weren't added for it."]}}